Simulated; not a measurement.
{"material": "Si₀.₃₄₃₇₅Ge₀.₅₃₁₂₅Sn₀.₁₂₅/Ge on Ge(110)", "family": "junctions of silicon, germanium and tin", "design": {"substrate": "Ge", "face": "110", "first": "Si0.34375Ge0.53125Sn0.125", "second": "Ge"}, "junction": "Si₀.₃₄₃₇₅Ge₀.₅₃₁₂₅Sn₀.₁₂₅/Ge on Ge(110)", "substrate": "Ge", "face": "110", "method": "VASP. Each layer is strained to the substrate's lattice and relaxed in r²SCAN+rVV10. Its band edges are HSE06's, plus the shift that spin–orbit coupling gives the valence edge in r²SCAN. A superlattice of the two, relaxed in r²SCAN, lines them up. An alloy's conduction edge is the centre of its lowest unfolded valley. Its valence edge comes from the centre of its cell's three top levels, split again by the standard three-band formula, with its parents' calculated splitting under this strain and the cell's own strength of spin–orbit coupling.", "check_against_measurements": {"summary": "Against 19 measured junctions on (001), the barrier for holes missed by 0.10 eV on average, which passed narrowly. Most were measured by only one laboratory each, 17 have pure silicon as one side, and only three differ in tin, by up to 10%. The four barriers for electrons all join silicon to alloys with at most 35% germanium, so those in germanium-rich or tin alloys are unchecked, as are junctions of germanium with its tin alloys, the (110) face and the gaps.", "properties": {"barrier for holes": {"bar": "met", "least_change_taken_as_resolved": "0.2 eV"}, "barrier for electrons": {"bar": "missed, with only four measured junctions against the six needed, though those were 0.05 eV off on average", "least_change_taken_as_resolved": "0.2 eV"}}}, "limits": "The atoms are at rest and the interfaces abrupt. Each layer is taken as coherent and uniform, whether or not it could be grown so. This method's gaps are mostly too small, by up to about 0.3 eV in cubic III–V compounds, 0.5 in cubic II–VI ones and 0.9 in ZnO, so it can close a narrow gap that is really open. Against the centre of the top levels in cells of 256 atoms, in r²SCAN without spin–orbit coupling, an alloy's valence edge was mostly within 0.04 eV, but up to 0.12 too low in alloys of very unlike anions, whose highest, partly localised level lay up to 0.18 above it. The small cell also mixes the valleys, so the conduction edge can lie 0.3 eV above the cell's lowest level, and is then uncertain by about 0.1.", "definition": "A barrier is the step in energy that a carrier meets in passing from the first layer into the second, as the mean of the superlattice's two interfaces. For electrons it is the second layer's conduction edge less the first's, and for holes the first layer's valence edge less the second's.", "barriers_eV": {"HSE06": {"electrons": 0.057, "holes": -0.087}, "HSE06 with spin–orbit coupling": {"electrons": 0.057, "holes": -0.095}}, "alignment_as_calculated": "of type II, with electrons in the first layer and holes in the second, whose edges lie 0.66 eV apart, though its smaller barrier is near enough to zero for the method's error to change the type", "first_layer": {"material": "Si0.34375Ge0.53125Sn0.125", "cell": "one special quasirandom structure of 32 atoms", "unstrained_a_by_Vegards_law_A": 5.685, "mean_strain_in_plane_percent": -0.62, "strain_along_growth_axis_percent": 0.24, "mean_tensile_stress_in_plane_GPa": -0.9, "mean_bond_lengths_A": {"Ge–Ge": 2.447, "Ge–Sn": 2.583, "Si–Ge": 2.415, "Si–Si": 2.369, "Si–Sn": 2.538, "Sn–Sn": 2.711}, "band_gap_eV": {"HSE06": 0.841, "HSE06 with spin–orbit coupling": 0.754}, "HSE06_valleys_above_conduction_edge_eV": {"Δ": [0.1, 0.1, 0.0], "X": [0.19, 0.17, 0.07], "L": [0.23, 0.26, 0.16, 0.14], "Γ": [0.73]}, "splitting_of_top_two_valence_bands_from_its_parents_under_this_strain_eV": 0.051, "small_cells_own_highest_level_above_the_valence_edge_eV": 0.011, "structure_before_relaxing": {"cell_A": [[7.99, 0.0, 0.0], [0.0, 11.3, 0.0], [0.0, 0.0, 8.07]], "symbols": ["Si", "Ge", "Sn", "Ge", "Ge", "Ge", "Ge", "Ge", "Ge", "Si", "Sn", "Si", "Sn", "Si", "Ge", "Ge", "Ge", "Ge", "Si", "Si", "Si", "Ge", "Ge", "Ge", "Si", "Sn", "Si", "Si", "Ge", "Si", "Ge", "Ge"], "positions_A": [[0.0, 0.0, 1.009], [0.0, 1.412, 3.026], [1.998, 2.825, 3.026], [1.998, 4.238, 1.009], [0.0, 0.0, 5.044], [0.0, 1.412, 7.061], [1.998, 2.825, 7.061], [1.998, 4.238, 5.044], [0.0, 5.65, 1.009], [0.0, 7.062, 3.026], [1.998, 8.475, 3.026], [1.998, 9.888, 1.009], [0.0, 5.65, 5.044], [0.0, 7.062, 7.061], [1.998, 8.475, 7.061], [1.998, 9.888, 5.044], [3.995, 0.0, 1.009], [3.995, 1.412, 3.026], [5.993, 2.825, 3.026], [5.993, 4.238, 1.009], [3.995, 0.0, 5.044], [3.995, 1.412, 7.061], [5.993, 2.825, 7.061], [5.993, 4.238, 5.044], [3.995, 5.65, 1.009], [3.995, 7.062, 3.026], [5.993, 8.475, 3.026], [5.993, 9.888, 1.009], [3.995, 5.65, 5.044], [3.995, 7.062, 7.061], [5.993, 8.475, 7.061], [5.993, 9.888, 5.044]]}, "structure_after_relaxing": {"cell_A": [[7.99, 0.0, 0.0], [0.0, 11.3, 0.0], [0.0, 0.0, 8.059]], "symbols": ["Si", "Ge", "Sn", "Ge", "Ge", "Ge", "Ge", "Ge", "Ge", "Si", "Sn", "Si", "Sn", "Si", "Ge", "Ge", "Ge", "Ge", "Si", "Si", "Si", "Ge", "Ge", "Ge", "Si", "Sn", "Si", "Si", "Ge", "Si", "Ge", "Ge"], "positions_A": [[-0.032, -0.024, 0.964], [-0.112, 1.339, 2.975], [2.018, 2.815, 3.003], [2.0, 4.329, 0.905], [-0.035, 0.026, 5.076], [-0.026, 1.401, 7.095], [1.996, 2.779, 7.081], [2.059, 4.233, 5.15], [-0.078, 5.682, 0.971], [-0.129, 7.103, 2.91], [1.912, 8.577, 2.984], [1.976, 10.013, 0.907], [-0.044, 5.718, 5.05], [-0.022, 7.168, 7.145], [2.02, 8.482, 7.112], [2.019, 9.983, 5.146], [4.034, -0.047, 0.982], [4.106, 1.304, 3.024], [5.967, 2.805, 2.969], [5.968, 4.198, 0.99], [4.042, -0.005, 5.06], [4.025, 1.378, 7.05], [5.995, 2.801, 7.095], [5.936, 4.094, 5.034], [4.049, 5.575, 0.871], [4.103, 6.982, 2.991], [6.072, 8.582, 2.973], [6.022, 9.895, 0.998], [4.042, 5.605, 5.185], [4.032, 7.06, 7.103], [5.98, 8.488, 7.103], [5.987, 9.862, 5.045]]}}, "second_layer": {"material": "Ge", "cell": "four atoms", "unstrained_a_by_Vegards_law_A": 5.65, "mean_strain_in_plane_percent": 0.0, "strain_along_growth_axis_percent": -0.0, "mean_tensile_stress_in_plane_GPa": -0.1, "mean_bond_lengths_A": {"Ge–Ge": 2.447}, "band_gap_eV": {"HSE06": 0.812, "HSE06 with spin–orbit coupling": 0.716}, "HSE06_valleys_above_conduction_edge_eV": {"L": [-0.0, -0.0, 0.0, 0.0], "Γ": [0.09], "Δ": [0.24, 0.24, 0.24], "X": [0.44, 0.44, 0.44]}, "r2SCAN_splitting_of_top_two_valence_bands_eV": 0.0, "structure_before_relaxing": {"cell_A": [[3.995, 0.0, 0.0], [0.0, 5.65, 0.0], [0.0, 0.0, 3.995]], "symbols": ["Ge", "Ge", "Ge", "Ge"], "positions_A": [[0.0, 0.0, 0.999], [0.0, 1.412, 2.996], [1.998, 2.825, 2.996], [1.998, 4.238, 0.999]]}, "structure_after_relaxing": {"cell_A": [[3.995, 0.0, 0.0], [0.0, 5.65, 0.0], [0.0, 0.0, 3.995]], "symbols": ["Ge", "Ge", "Ge", "Ge"], "positions_A": [[0.0, 0.0, 0.999], [0.0, 1.412, 2.996], [1.998, 2.825, 2.996], [1.998, 4.238, 0.999]]}}, "superlattice_before_relaxing": {"cell_A": [[7.99, 0.0, 0.0], [0.0, 11.3, 0.0], [0.0, 0.0, 32.099]], "symbols": ["Si", "Ge", "Sn", "Ge", "Ge", "Ge", "Ge", "Ge", "Ge", "Si", "Sn", "Si", "Sn", "Si", "Ge", "Ge", "Ge", "Ge", "Si", "Si", "Si", "Ge", "Ge", "Ge", "Si", "Sn", "Si", "Si", "Ge", "Si", "Ge", "Ge", "Si", "Ge", "Sn", "Ge", "Ge", "Ge", "Ge", "Ge", "Ge", "Si", "Sn", "Si", "Sn", "Si", "Ge", "Ge", "Ge", "Ge", "Si", "Si", "Si", "Ge", "Ge", "Ge", "Si", "Sn", "Si", "Si", "Ge", "Si", "Ge", "Ge", "Ge", "Ge", "Ge", "Ge", "Ge", "Ge", "Ge", "Ge", "Ge", "Ge", "Ge", "Ge", "Ge", "Ge", "Ge", "Ge", "Ge", "Ge", "Ge", "Ge", "Ge", "Ge", "Ge", "Ge", "Ge", "Ge", "Ge", "Ge", "Ge", "Ge", "Ge", "Ge", "Ge", "Ge", "Ge", "Ge", "Ge", "Ge", "Ge", "Ge", "Ge", "Ge", "Ge", "Ge", "Ge", "Ge", "Ge", "Ge", "Ge", "Ge", "Ge", "Ge", "Ge", "Ge", "Ge", "Ge", "Ge", "Ge", "Ge", "Ge", "Ge", "Ge", "Ge", "Ge"], "positions_A": [[7.959, 11.276, 0.964], [7.879, 1.339, 2.975], [2.018, 2.815, 3.003], [2.0, 4.329, 0.905], [7.955, 0.026, 5.076], [7.964, 1.401, 7.095], [1.996, 2.779, 7.081], [2.059, 4.233, 5.15], [7.913, 5.682, 0.971], [7.861, 7.103, 2.91], [1.912, 8.577, 2.984], [1.976, 10.013, 0.907], [7.947, 5.718, 5.05], [7.968, 7.168, 7.145], [2.02, 8.482, 7.112], [2.019, 9.983, 5.146], [4.034, 11.253, 0.982], [4.106, 1.304, 3.024], [5.967, 2.805, 2.969], [5.968, 4.198, 0.99], [4.042, 11.295, 5.06], [4.025, 1.378, 7.05], [5.995, 2.801, 7.095], [5.936, 4.094, 5.034], [4.049, 5.575, 0.871], [4.103, 6.982, 2.991], [6.072, 8.582, 2.973], [6.022, 9.895, 0.998], [4.042, 5.605, 5.185], [4.032, 7.06, 7.103], [5.98, 8.488, 7.103], [5.987, 9.862, 5.045], [7.959, 11.276, 9.023], [7.879, 1.339, 11.034], [2.018, 2.815, 11.062], [2.0, 4.329, 8.964], [7.955, 0.026, 13.135], [7.964, 1.401, 15.154], [1.996, 2.779, 15.14], [2.059, 4.233, 13.209], [7.913, 5.682, 9.03], [7.861, 7.103, 10.969], [1.912, 8.577, 11.043], [1.976, 10.013, 8.966], [7.947, 5.718, 13.109], [7.968, 7.168, 15.204], [2.02, 8.482, 15.171], [2.019, 9.983, 13.205], [4.034, 11.253, 9.041], [4.106, 1.304, 11.083], [5.967, 2.805, 11.028], [5.968, 4.198, 9.049], [4.042, 11.295, 13.119], [4.025, 1.378, 15.109], [5.995, 2.801, 15.154], [5.936, 4.094, 13.093], [4.049, 5.575, 8.93], [4.103, 6.982, 11.05], [6.072, 8.582, 11.032], [6.022, 9.895, 9.057], [4.042, 5.605, 13.244], [4.032, 7.06, 15.162], [5.98, 8.488, 15.162], [5.987, 9.862, 13.104], [7.99, 0.0, 17.117], [7.99, 1.412, 19.114], [1.998, 2.825, 19.114], [1.998, 4.238, 17.117], [7.99, 0.0, 21.112], [7.99, 1.412, 23.11], [1.998, 2.825, 23.11], [1.998, 4.238, 21.112], [7.99, 0.0, 25.107], [7.99, 1.412, 27.105], [1.998, 2.825, 27.105], [1.998, 4.238, 25.107], [7.99, 0.0, 29.102], [7.99, 1.412, 31.1], [1.998, 2.825, 31.1], [1.998, 4.238, 29.102], [7.99, 5.65, 17.117], [7.99, 7.062, 19.114], [1.998, 8.475, 19.114], [1.998, 9.888, 17.117], [7.99, 5.65, 21.112], [7.99, 7.062, 23.11], [1.998, 8.475, 23.11], [1.998, 9.888, 21.112], [7.99, 5.65, 25.107], [7.99, 7.062, 27.105], [1.998, 8.475, 27.105], [1.998, 9.888, 25.107], [7.99, 5.65, 29.102], [7.99, 7.062, 31.1], [1.998, 8.475, 31.1], [1.998, 9.888, 29.102], [3.995, 0.0, 17.117], [3.995, 1.412, 19.114], [5.993, 2.825, 19.114], [5.993, 4.238, 17.117], [3.995, 0.0, 21.112], [3.995, 1.412, 23.11], [5.993, 2.825, 23.11], [5.993, 4.238, 21.112], [3.995, 0.0, 25.107], [3.995, 1.412, 27.105], [5.993, 2.825, 27.105], [5.993, 4.238, 25.107], [3.995, 0.0, 29.102], [3.995, 1.412, 31.1], [5.993, 2.825, 31.1], [5.993, 4.238, 29.102], [3.995, 5.65, 17.117], [3.995, 7.062, 19.114], [5.993, 8.475, 19.114], [5.993, 9.888, 17.117], [3.995, 5.65, 21.112], [3.995, 7.062, 23.11], [5.993, 8.475, 23.11], [5.993, 9.888, 21.112], [3.995, 5.65, 25.107], [3.995, 7.062, 27.105], [5.993, 8.475, 27.105], [5.993, 9.888, 25.107], [3.995, 5.65, 29.102], [3.995, 7.062, 31.1], [5.993, 8.475, 31.1], [5.993, 9.888, 29.102]]}, "superlattice_after_relaxing": {"cell_A": [[7.99, 0.0, 0.0], [0.0, 11.3, 0.0], [0.0, 0.0, 32.099]], "symbols": ["Si", "Ge", "Sn", "Ge", "Ge", "Ge", "Ge", "Ge", "Ge", "Si", "Sn", "Si", "Sn", "Si", "Ge", "Ge", "Ge", "Ge", "Si", "Si", "Si", "Ge", "Ge", "Ge", "Si", "Sn", "Si", "Si", "Ge", "Si", "Ge", "Ge", "Si", "Ge", "Sn", "Ge", "Ge", "Ge", "Ge", "Ge", "Ge", "Si", "Sn", "Si", "Sn", "Si", "Ge", "Ge", "Ge", "Ge", "Si", "Si", "Si", "Ge", "Ge", "Ge", "Si", "Sn", "Si", "Si", "Ge", "Si", "Ge", "Ge", "Ge", "Ge", "Ge", "Ge", "Ge", "Ge", "Ge", "Ge", "Ge", "Ge", "Ge", "Ge", "Ge", "Ge", "Ge", "Ge", "Ge", "Ge", "Ge", "Ge", "Ge", "Ge", "Ge", "Ge", "Ge", "Ge", "Ge", "Ge", "Ge", "Ge", "Ge", "Ge", "Ge", "Ge", "Ge", "Ge", "Ge", "Ge", "Ge", "Ge", "Ge", "Ge", "Ge", "Ge", "Ge", "Ge", "Ge", "Ge", "Ge", "Ge", "Ge", "Ge", "Ge", "Ge", "Ge", "Ge", "Ge", "Ge", "Ge", "Ge", "Ge", "Ge", "Ge", "Ge"], "positions_A": [[7.949, 11.294, 0.969], [7.872, 1.333, 2.987], [2.019, 2.794, 2.999], [1.992, 4.321, 0.907], [7.955, 0.01, 5.076], [7.963, 1.392, 7.089], [1.993, 2.774, 7.078], [2.058, 4.227, 5.141], [7.9, 5.649, 0.993], [7.856, 7.108, 2.899], [1.911, 8.578, 2.957], [1.96, 10.028, 0.884], [7.945, 5.715, 5.039], [7.967, 7.155, 7.141], [2.017, 8.469, 7.108], [2.018, 9.966, 5.138], [4.035, 11.257, 0.975], [4.104, 1.279, 3.036], [5.958, 2.785, 2.99], [5.967, 4.168, 1.021], [4.039, 11.278, 5.067], [4.022, 1.371, 7.047], [5.994, 2.794, 7.092], [5.933, 4.092, 5.036], [4.05, 5.542, 0.884], [4.101, 6.978, 2.982], [6.067, 8.583, 2.971], [6.031, 9.891, 0.996], [4.039, 5.604, 5.182], [4.03, 7.051, 7.104], [5.98, 8.476, 7.1], [5.985, 9.851, 5.047], [7.959, 11.265, 9.013], [7.878, 1.334, 11.016], [2.018, 2.807, 11.073], [2.003, 4.319, 8.968], [7.953, 0.029, 13.116], [7.984, 1.408, 15.129], [2.016, 2.782, 15.153], [2.061, 4.235, 13.221], [7.913, 5.671, 9.027], [7.859, 7.092, 10.965], [1.909, 8.567, 11.044], [1.974, 9.999, 8.962], [7.94, 5.707, 13.109], [7.987, 7.159, 15.204], [2.028, 8.465, 15.134], [2.018, 9.993, 13.199], [4.03, 11.242, 9.034], [4.108, 1.295, 11.073], [5.967, 2.795, 11.006], [5.967, 4.192, 9.04], [4.05, 11.282, 13.102], [4.015, 1.355, 15.09], [5.986, 2.785, 15.132], [5.94, 4.07, 13.07], [4.049, 5.569, 8.93], [4.105, 6.975, 11.053], [6.075, 8.574, 11.016], [6.022, 9.887, 9.046], [4.054, 5.586, 13.244], [4.019, 7.062, 15.138], [5.98, 8.467, 15.13], [5.995, 9.85, 13.083], [8.002, -0.022, 17.112], [7.996, 1.419, 19.098], [1.998, 2.846, 19.117], [2.009, 4.247, 17.114], [7.992, 0.014, 21.109], [7.991, 1.419, 23.114], [1.999, 2.831, 23.113], [1.998, 4.244, 21.121], [7.988, 0.01, 25.117], [7.99, 1.418, 27.122], [1.996, 2.835, 27.098], [1.996, 4.247, 25.105], [7.992, -0.004, 29.12], [7.968, 1.403, 31.125], [1.975, 2.82, 31.087], [1.994, 4.238, 29.095], [8.003, 5.682, 17.095], [7.995, 7.058, 19.123], [2.001, 8.472, 19.136], [2.016, 9.87, 17.138], [7.992, 5.655, 21.122], [7.99, 7.074, 23.114], [2.0, 8.487, 23.114], [2.001, 9.901, 21.118], [7.989, 5.661, 25.111], [7.989, 7.074, 27.107], [1.998, 8.484, 27.103], [1.998, 9.899, 25.112], [7.994, 5.664, 29.103], [7.969, 7.072, 31.102], [1.991, 8.489, 31.136], [2.0, 9.875, 29.112], [3.993, -0.003, 17.122], [3.998, 1.436, 19.102], [6.002, 2.847, 19.09], [5.994, 4.269, 17.085], [4.0, 0.017, 21.104], [3.998, 1.419, 23.111], [5.995, 2.832, 23.114], [5.998, 4.24, 21.11], [3.997, 0.011, 25.114], [3.992, 1.421, 27.115], [5.991, 2.836, 27.128], [5.994, 4.242, 25.118], [3.986, 0.014, 29.12], [4.006, 1.437, 31.119], [6.003, 2.841, 31.124], [5.99, 4.261, 29.125], [3.995, 5.685, 17.101], [3.999, 7.066, 19.122], [5.999, 8.475, 19.116], [5.984, 9.894, 17.12], [4.0, 5.652, 21.116], [3.998, 7.071, 23.11], [5.993, 8.488, 23.114], [5.996, 9.898, 21.11], [3.997, 5.657, 25.108], [3.993, 7.069, 27.104], [5.988, 8.485, 27.121], [5.992, 9.895, 25.119], [3.986, 5.671, 29.108], [4.01, 7.062, 31.127], [5.994, 8.499, 31.134], [5.983, 9.9, 29.123]]}, "run_times": ["r²SCAN+rVV10 relaxation of a strained layer in VASP, 2 runs (4 to 32 atoms): 65 to 1,794 s each on 16 vCPUs (AMD EPYC, Intel Xeon).", "r²SCAN and HSE06 levels of a strained layer in VASP, 2 runs (4 to 32 atoms): 246 to 3,007 s each on 16 vCPUs (AMD EPYC, Intel Xeon).", "r²SCAN levels of a strained layer, without and with spin–orbit coupling, in VASP, 2 runs (4 to 32 atoms): 62 to 789 s each on 16 vCPUs (AMD EPYC, Intel Xeon).", "r²SCAN relaxation of the superlattice in VASP, 2 runs (128 atoms): 6,706 to 6,832 s each on 60 vCPUs (AMD EPYC)."]}